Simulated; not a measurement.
{"property": "capture of carriers at a defect's level", "host": "α-quartz SiO₂", "formula": "SiO2", "space_group": "P3_221", "defect": "Ga on a site of Si next to an interstitial K", "symbol": "Ga_Si–K_i", "level": "(+1/0)", "method": "Every value is calculated by DFT, and not measured, in our plane-wave PAW DFT code. Each is under its method's name: the screened hybrid HSE06; DD-r²SCAN, which is r²SCAN with a share of 1/ε∞ = 0.417 of unscreened exact exchange; the middle-range hybrid HISS; or plain r²SCAN, whose gap is too narrow. The cell has 144 sites, on r²SCAN's lattice, with one mean-value k-point and smooth cutoffs centred on 510 eV (HSE06 and HISS) and 540 eV (DD-r²SCAN and r²SCAN). Each charge's start came from a search of many sites, shapes and spins in r²SCAN and HSE06, on an earlier build, or from further HSE06 relaxations that bettered it. HSE06 relaxed those starts. To find two states that a downhill path joins, one charge's structure is then given the other charge and relaxed. Each method relaxed both states at those spins, and followed each along the line through the minima, with closed shells kept unpolarised. Lower electronic states were searched for at both minima's structures, and not at the other points. The points take a looser SCF tolerance than the default, which moved a test's energy by under 0.2 meV. Where the carrier leaves its orbital on the defect, the difference of the two curves is extended as a straight line. Levels have Kumagai and Oba's correction (Phys. Rev. B 89, 195205), and count from that method's own band edges. The ions beyond the cell are added, as a second vibration that a point charge displaces, to the relaxation energies, Huang–Rhys factors, light, barriers and cross-sections. Cross-sections follow Alkauskas, Yan and Van de Walle (Phys. Rev. B 90, 075202), on each method's anharmonic curves. All take HSE06's electron–phonon coupling with the bands within 26 meV of the edge, uncorrected for the cell's charge, and a point charge's Sommerfeld factor at HSE06's harmonic mean mass. That analysis is by our own code. There is no spin–orbit coupling, dispersion term, vibrational entropy or narrowing of the gap by vibrations.", "lab_check": {"result": "This kind missed most of the marks that were set before it was compared with measurements. Only its levels passed. The figures are HSE06's, mostly for Si, Ge and GaN, and no gate oxide or silicon nitride was checked.", "levels": "Passed in HSE06 and DD-r²SCAN, and missed in the other two. 55 of 57 were found, and missed by 0.13 eV on average (10% of the gap), and by up to 0.67. DD-r²SCAN's missed by 0.13, HISS's by 0.18 and r²SCAN's by 0.28. Differences within a host missed by 0.14 eV, which is 90% of their mean size, though those over 0.2 eV had the right sign in 93% of pairs. The only three in oxides (Ga₂O₃ and ZnO) were all about 0.4 eV too shallow (34 to 71% of their depth). HSE06's gaps of GaN and AlN are 8% too narrow, and the other hybrids' 5 to 16% too wide. Oxides' gaps may be further off.", "relaxation_energies": "Missed. 20 were too large by 0.17 eV on average (53% of the measured mean), as an offset and not a factor, and the other hybrids' were larger still. In GaN about 0.07 eV of that comes from how the measured ones are defined. Changes within a host were good to 28%, and those over 0.1 eV had the right sign in 96% of pairs. Ten phonon energies were 37% too low, largely as they leave out the ions beyond the cell.", "light": "Missed. All 16 energies were too low, by 0.45 eV on average (17%; DD-r²SCAN's missed by 12% and HISS's by 11%) and by up to 1.3 in ZnO, though changes over 0.2 eV within a host all had the right sign. Ten widths in GaN were within 11% on average, but their order was unreliable.", "cross_sections": "Missed badly. 30 of 44 got a value. The 16 that release under three times their relaxation energy were off by a median factor of 10, and by up to 10⁵. The other 14 were off by a median factor of about 6,000, and by up to 10¹⁰ or more, nearly all too low, as were all 7 at attractive centres.", "barriers": "Missed. The cross-sections' own had a value for only 11, which missed by 0.02 eV on average, or as much as their size. Of the 16 classical barriers on the curves, 8 were under 0.1 eV, and the rest were 0.12 to 2.3 eV. So a high barrier or a small cross-section here doesn't show that the real capture is slow."}, "known_error": "A random sample, of 69 levels of 25 defects, was repeated in HSE06 in a cell about twice as large, at one k-point. In gaps over 2 eV the levels moved by 0.3% of the gap on average, the relaxation energies by 1.5% of their mean and the barriers by 5% of theirs. In narrower gaps those were 1.3%, 7% and 27%, the last mostly in a few cases. Cross-sections typically moved under twofold, but at worst by over 10⁵ (in Ge). By the later, fuller set of those repeats, about one in nine distances between the minima, and one in seven Huang–Rhys factors, moved by 10% or more. Searching 26 crossings in all coordinates changed their barriers by about 20% of their mean, and lowered 5 by over 0.1 eV. In a small cell, VASP's HSE06 repeated 172 sums of the two relaxation energies to 0.3% of their mean in the wider gaps, and to 0.5% in the narrower. In one more it ended in another electronic state, and was 55% higher. A barrier that rests on an extended curve is rough. Searching 61 defects again, with three times the random moves, found a lower state at 7 of their 183 stable charges (4%).", "definitions": "Q is the mass-weighted distance along the straight line from the higher charge's minimum (x = 0) to the lower's (x = 1). A charge's relaxation energy is its energy at the other's structure above its own minimum. Its phonon energy is from the cell's curvature along Q about that minimum, and its Huang–Rhys factor counts the phonons in its relaxation. A barrier on the curves is the least classical energy at which the two states meet, with the carrier at its band's edge. Tunnelling or a crossing off the line can make a real activation energy far lower, and a repulsive centre's field adds to it. Marcus's is (released − λ)²/4λ, for the mean relaxation energy λ, where the two are within twofold. A capture is inverted if it releases more than the final charge's relaxation energy. Light's energies are vertical ones, between the level and that band's edge. They're given where they lie in the gap and both charges keep the carrier on the defect, and don't show that it glows. A width is at half height, for a Gaussian. It takes one vibration along the line for all those in the cell, and so is narrower than they would give wherever soft and stiff ones both take part. A cross-section is for direct capture by many phonons alone, into one final structure, and is the coefficient over √(3kT/m), with the density-of-states mass. It leaves out capture through excited or hydrogen-like states, other vibrations, Auger capture and light, so a real one can be far larger. The carrier is taken to be in its band, though many oxides trap holes by themselves. A host's atom between the sites, with an empty site beside it, has sometimes just swung aside by about 1 Å, with its bonds whole. A small v is a vacancy.", "notes_with_values_in_HSE06_unless_they_name_another_method": ["Some of these results are doubtful; see the notes after them."], "band_gap_eV": {"HSE06": 7.82, "DD-r²SCAN": 10.58, "HISS": 8.97, "r²SCAN": 6.61}, "level_above_valence_band_eV": {"HSE06": 0.71, "DD-r²SCAN": 2.43, "HISS": 1.29, "r²SCAN": 0.08}, "distance_between_the_minima_u½Å": {"HSE06": 3.57, "DD-r²SCAN": 3.3, "HISS": 3.28, "r²SCAN": 3.11}, "longest_move_of_an_atom_Å": {"HSE06": 0.33, "DD-r²SCAN": 0.27, "HISS": 0.28, "r²SCAN": 0.26}, "part_of_each_relaxation_energy_from_ions_beyond_the_cell_eV": 0.33, "states": [{"charge": 1, "net_spin_μB": 1, "structure_in_HSE06": "One K lies between the sites, with 8 O at 2.42 to 3.07 Å and 4 Si at 2.97 to 3.12 Å. One Ga lies 0.33 Å from a 4-fold site of Si, with 4 O at 1.75 to 1.94 Å. Those two atoms are 3.18 Å apart. Only an atom's twelve nearest neighbours are counted, and others may be as near as the last.", "relaxation_is_a_rough_one_from_an_extended_curve_in": "HSE06 and r²SCAN", "relaxation_energy_eV": {"HSE06": 1.11, "DD-r²SCAN": 1.62, "HISS": 1.45, "r²SCAN": 0.93}, "phonon_energy_meV": {"HSE06": 25, "DD-r²SCAN": 31, "HISS": 30, "r²SCAN": 19}, "Huang_Rhys_factor": {"HSE06": 34.0, "DD-r²SCAN": 44.0, "HISS": 40.0, "r²SCAN": 34.0}}, {"charge": 0, "net_spin_μB": 0, "structure_in_HSE06": "One K lies between the sites, with 8 O at 2.41 to 3.07 Å, 3 Si at 2.92 to 3.07 Å and 1 Ga at 3.02 Å. One Ga lies on a 4-fold site of Si, with 4 O at 1.78 to 1.84 Å. Those two atoms are 3.02 Å apart. Only an atom's twelve nearest neighbours are counted, and others may be as near as the last.", "relaxation_energy_eV": {"HSE06": 1.57, "DD-r²SCAN": 1.88, "HISS": 1.83, "r²SCAN": 1.12}, "phonon_energy_meV": {"HSE06": 30, "DD-r²SCAN": 38, "HISS": 37, "r²SCAN": 26}, "Huang_Rhys_factor": {"HSE06": 44.0, "DD-r²SCAN": 44.0, "HISS": 43.0, "r²SCAN": 33.0}}], "electron_capture": {"reaction": "Ga_Si–K_i(+1) + e⁻ → Ga_Si–K_i(0)", "centre": "attractive", "energy_released_eV": {"HSE06": 7.11, "DD-r²SCAN": 8.15, "HISS": 7.69, "r²SCAN": 6.53}, "barrier_on_the_curves_eV": {"HSE06": "over 2.5", "DD-r²SCAN": "over 2.5", "HISS": "over 2.5", "r²SCAN": "over 2.5"}, "Marcus's_barrier_eV": {"HSE06": "over 2.5", "DD-r²SCAN": "over 2.5", "HISS": "over 2.5", "r²SCAN": "over 2.5"}, "emitted_light_eV": {"HSE06": 5.55, "DD-r²SCAN": 6.27, "HISS": 5.85, "r²SCAN": 5.41}, "its_width_at_0_K_eV": {"HSE06": 0.66, "DD-r²SCAN": 0.71, "HISS": 0.71, "r²SCAN": 0.62}, "absorbed_light_that_frees_the_carrier_eV": {"DD-r²SCAN": 9.77}, "doubts_on_the_cross_section": "In HSE06 the capture releases over three times its relaxation energy, where one vibration gives far too little, and other routes usually take over. The coupling along the line is very weak, as it is where symmetry forbids it, so other vibrations, or a band just past the edge, may carry the capture. An attractive centre often captures much faster through its hydrogen-like states.", "direct_multiphonon_cross_section_at_300_K_cm²": {"HSE06": "under 1e-24", "DD-r²SCAN": "under 1e-24", "HISS": "under 1e-24", "r²SCAN": "under 1e-24"}, "in_HSE06": {"coupling_eV_per_u½Å": 0.002, "coupling_taken_at": "Ga_Si–K_i(+1)", "Sommerfeld_factor_at_300_K": 25.0}}, "hole_capture": {"reaction": "Ga_Si–K_i(0) + h⁺ → Ga_Si–K_i(+1)", "centre": "neutral", "energy_released_eV": {"HSE06": 0.71, "DD-r²SCAN": 2.43, "HISS": 1.29, "r²SCAN": 0.08}, "barrier_rests_on_an_extended_curve_in": "HSE06, DD-r²SCAN, HISS and r²SCAN", "barrier_on_the_curves_eV": {"HSE06": 0.05, "HISS": 0.01}, "Marcus's_barrier_eV": {"HSE06": 0.07, "DD-r²SCAN": 0.07, "HISS": 0.02, "r²SCAN": 0.22}, "emitted_light_eV": {"DD-r²SCAN": 0.81}, "its_width_at_0_K_eV": {"DD-r²SCAN": 0.64}, "absorbed_light_that_frees_the_carrier_eV": {"HSE06": 2.28, "DD-r²SCAN": 4.31, "HISS": 3.12, "r²SCAN": 1.2}, "direct_multiphonon_cross_section_at_300_K_cm²": {"HSE06": 2e-15, "DD-r²SCAN": 3e-16, "HISS": 3.9e-15, "r²SCAN": 4.3e-18}, "its_range_among_the_hybrids_in_decades": 1.1, "in_HSE06": {"coupling_eV_per_u½Å": 0.011, "coupling_taken_at": "Ga_Si–K_i(+1)", "Sommerfeld_factor_at_300_K": 1.0, "coefficient_at_300_K_cm³_per_s": 1.1e-08, "cross_section_cm²": {"150 K": 2.5e-15, "450 K": 1.8e-15}, "its_activation_energy_near_300_K_eV": -0.01}}, "agreement_between_methods": {"the_level_lies": {"in the gap's lower half": "HSE06, DD-r²SCAN, HISS and r²SCAN"}, "the_lower_barrier_on_the_curves_is": {"the hole's": "HSE06, DD-r²SCAN, HISS and r²SCAN"}, "the_electron's_capture_is": {"inverted": "HSE06, DD-r²SCAN, HISS and r²SCAN"}, "the_hole's_capture_is": {"not inverted": "HSE06, HISS and r²SCAN", "inverted": "DD-r²SCAN"}, "range_of_λ_among_the_hybrids_as_percent_of_its_mean": 26}, "atoms_in_HSE06": {"orbital_that_takes_the_carrier": "By Löwdin's projections at x = 0.5 and one k-point, which can make like atoms differ, it has 56% on O4 (mostly p), 22% on O3 (mostly p) and 9% on O6 (mostly p), and 3% on the half of the atoms that is furthest from the defect.", "bonds_and_near_distances_that_change_most_Å_from_+1_to_0": ["O3–O4 2.49 → 2.79", "O4–Ga1 1.937 → 1.816", "Si1–O4 1.686 → 1.588", "O4–K1 3.284 → 3.186", "O5–K1 2.736 → 2.828", "O2–Ga1 1.784 → 1.837", "Si1–O7 1.592 → 1.625"], "columns": "atom | place at x = 0, in Å from the defect's middle | move to x = 1, in Å | moments at x = 0 and 1, in μB | Bader charges likewise", "nearest_atoms": ["K1 | 0.60 -0.73 1.28 | -0.02 0.09 -0.08 | 0.00 0.00 | 0.85 0.84", "Ga1 | -0.60 0.73 -1.28 | 0.21 0.05 -0.01 | 0.01 0.00 | 2.05 2.06", "O1 | -1.36 1.50 -2.65 | 0.06 0.00 0.03 | 0.00 0.00 | -1.49 -1.52", "O2 | -1.19 -0.77 -0.51 | 0.01 0.04 -0.08 | 0.00 0.00 | -1.53 -1.55", "O3 | 0.14 1.71 0.05 | -0.28 0.11 0.13 | 0.19 0.00 | -1.41 -1.55", "O4 | 1.25 0.39 -1.74 | 0.08 0.01 0.02 | 0.67 0.00 | -1.00 -1.54", "O5 | 0.91 -2.92 2.88 | 0.02 0.03 -0.02 | 0.00 0.00 | -1.68 -1.68", "Si1 | 2.19 1.06 -2.97 | -0.03 -0.07 0.03 | 0.02 0.00 | 3.33 3.34", "O6 | 2.12 -0.12 -4.04 | 0.05 0.07 -0.13 | 0.06 0.00 | -1.63 -1.68", "O7 | 3.65 1.33 -2.38 | 0.05 -0.06 -0.09 | 0.01 0.00 | -1.67 -1.68"]}, "curves_in_HSE06": {"columns": "x | Q in u½Å | the cell's energy in eV above its own minimum, of Ga_Si–K_i(+1) | of Ga_Si–K_i(0). Brackets mark a point that the curve leaves out, as one charge's electrons are changing their state there or before it, and a dash one that wasn't obtained.", "points": ["-1.55 | -5.52 | 2.600 | 7.710", "-1.15 | -4.11 | 1.407 | 5.537", "-0.77 | -2.75 | 0.614 | 3.780", "-0.40 | -1.43 | 0.158 | 2.378", "0.00 | 0.00 | 0.000 | 1.233", "0.25 | 0.89 | 0.056 | 0.704", "0.50 | 1.78 | 0.212 | 0.319", "0.75 | 2.68 | 0.444 | 0.082", "1.00 | 3.57 | (0.705) | 0.000", "1.33 | 4.74 | (1.029) | 0.151", "1.65 | 5.90 | – | 0.612", "1.98 | 7.05 | – | 1.410", "2.31 | 8.24 | – | 2.606"]}, "host_crystal": {"primitive_cell_Å": ["4.9192 0.0000 0.0000", "-2.4596 4.2602 0.0000", "0.0000 0.0000 5.4160"], "supercell_matrix": [[-2, 1, 0], [-2, -3, 0], [2, 1, 2]], "nearest_image_Å": 13, "means_over_directions_in_r²SCAN": {"optical_permittivity": 2.4, "static_permittivity": 4.5, "mean_longitudinal_optical_phonon_meV": 124}, "masses_of_one_band_and_valley_in_HSE06": {"electron": {"density_of_states": 0.49, "harmonic_mean": 0.49}, "hole": {"density_of_states": 4.2, "harmonic_mean": 3.0}}}, "notes_on_the_results": {"notes_with_values_in_HSE06_unless_they_name_another_method": ["This Ga_Si–K_i(0) lies 0.07 eV above the lowest that was found at that charge, and so is metastable. The level between the two charges' lowest states is at 0.65 eV from the valence band's edge.", "In HISS the carrier changes its orbital on the defect between the minima. The curves keep to one orbital, so barriers beyond that change are less sure.", "A level that involves a strongly relaxed state can depend on the cell. "]}, "run_times": ["HSE06 relaxation and search for lower electronic states in our DFT code, 4 runs (145 atoms): 19 to 41 s each on one H100.", "HSE06 in our DFT code: both charges' relaxations, the points of both curves, and the searches for lower electronic states (145 atoms): 166 s on one H100.", "HSE06 relaxation of the perfect supercell, and band edges in the primitive cell, in our DFT code (144 atoms): 15 s on one H200.", "HSE06 electron–phonon couplings with the band edges in our DFT code (145 atoms): 118 s on one H100.", "DD-r²SCAN in our DFT code: both charges' relaxations, the points of both curves, and the searches for lower electronic states (145 atoms): 211 s on one H100.", "DD-r²SCAN relaxation of the perfect supercell, and band edges in the primitive cell, in our DFT code (144 atoms): 14 s on one H200.", "HISS in our DFT code: both charges' relaxations, the points of both curves, and the searches for lower electronic states (145 atoms): 285 s on one H100.", "HISS relaxation of the perfect supercell, and band edges in the primitive cell, in our DFT code (144 atoms): 24 s on one H200.", "r²SCAN in our DFT code: both charges' relaxations, the points of both curves, and the searches for lower electronic states (145 atoms): 587 s on 32 vCPUs (AMD EPYC 9755).", "r²SCAN relaxation of the perfect supercell, and band edges in the primitive cell, in our DFT code (144 atoms): 10 s on 32 vCPUs (AMD EPYC)."]}